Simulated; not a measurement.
{"subject": "Segregation of Zr in place of Al to the Σ3 (112)[1-10] symmetric tilt boundary of RhAl (CsCl type)", "series": ["Guests in place of Al at the Σ3 (112)[1-10] symmetric tilt boundary of RhAl (CsCl type), in which the guest changes", "Zr in place of Al at the grain boundaries of RhAl (CsCl type), in which the boundary changes"], "method": "Plane-wave PAW r²SCAN, at a cutoff of 450 eV, with no spin–orbit coupling, zero-point energy or entropy. The periodic cell has 192 sites and one guest for every 0.87 nm² of the boundary, 9.9 Å from its images. Its size is fixed, and its second boundary, whose atoms are held, is 14.8 Å away. The learned potential PET-MAD proposed forms at the boundary from 30 starts. r²SCAN relaxed 3 of those forms, mostly the likeliest to be lowest. The perfect crystal, in a cell of 128 sites, was searched likewise. Throughout, the perfect crystal included, the guest replaces one Al atom. It may prefer another sort of site, which isn't compared here. A guest beside a vacancy wasn't tried, and a large one may lie lower there. Relaxations ran to 0.015 eV/Å, looser than the program's default, on 4 k-points with a Gaussian smearing of 0.25 eV. Each energy is a single point on 22 k-points, at a smearing of 0.15 eV, with a search for lower electronic states, extrapolated to no smearing. In those the program solves a few k-points and interpolates to the rest, which isn't its default, and the search's trials take a coarser mesh. The other cells' meshes are about as dense. The other methods are such single points on r²SCAN's lowest structures, scaled to their own volume of RhAl: PBEsol (360 eV, lengths × 0.9977) and RPBE (360 eV, lengths × 1.0142). Neighbours are an element's atoms up to 1.25 times as far as its nearest. A segregation energy is a form's energy less that of the guest's lowest form in the perfect crystal, so a negative one means that the boundary binds it. Whether the guest would dissolve or precipitate isn't tested.", "known_errors": "In our tests on 6 cases in conducting compounds, twice the area moved the lowest segregation energy by 0.03 eV on average (3% of the mean size, and at most 0.05 eV), and the change in the work of separation by 0.02 eV on average (2% of the mean size, and at most 0.03 eV). Harder searches on other potentials found a form over 0.05 eV lower, in the bulk or at the boundary, in 1 of 20 random cases, and on the faces in 1 of 20. The wider cells were of NiAl, RuAl and TiN, the searches were in those, ZrN and TaN, and neither had a silicide or an antisite.", "lab_check": "Too few measurements could be compared to pass or fail our segregation energies in conducting compounds. Against the only one, a loosely measured free energy in NiAl, r²SCAN bound the guest too strongly, by 438% of the measured size.", "clean_boundary": {"method": "r²SCAN", "crystal": "CsCl type", "sigma": 3, "disorientation_deg": 60.0, "energy_J_m2": 0.646, "excess_volume_A": 0.18, "work_of_separation_J_m2": 3.93, "roomiest_hole_radius_A": 1.9, "roomiest_hole_radius_in_the_bulk_A": 1.67, "repeat_in_coincidence_cells": 1, "found_by": "A search of 1,212 trials on interatomic potentials, ranked by the learned PET-MAD, varied the grains' slide, the boundary's number of atoms and its repeat, at the crystal's composition. r²SCAN relaxed the lowest candidates, and this is the lowest of those that ended soundly, or the simplest that ties with it."}, "in_the_perfect_crystal": [{"form": "in place of Al", "r²SCAN": {"site_without_the_guest": {"neighbours": "8 Rh at a mean 2.58 Å and 6 Al at a mean 2.98 Å", "Voronoi_volume_A3": 13.2}, "guest_to_neighbours_A": {"Rh": [2.65, 2.65, 2.65, 2.65, 2.65, 2.65, 2.65, 2.65], "Al": [3.02, 3.02, 3.02, 3.02, 3.02, 3.02]}, "guest_Voronoi_volume_A3": 14.1, "largest_move_of_the_host_A": 0.07, "guest_Bader_charge_e": 1.69}}], "at_the_boundary": [{"form": "in place of Al, on the plane (the roomiest site)", "such_places_per_nm2": 4.6, "r²SCAN": {"site_without_the_guest": {"neighbours": "8 Rh at a mean 2.64 Å and 6 Al at a mean 3.03 Å", "Voronoi_volume_A3": 14.2}, "guest_to_neighbours_A": {"Rh": [2.62, 2.66, 2.7, 2.7, 2.7, 2.7, 2.72, 2.72], "Al": [3.07, 3.07, 3.07, 3.07, 3.08, 3.08]}, "guest_Voronoi_volume_A3": 14.9, "largest_move_of_the_host_A": 0.08, "guest_Bader_charge_e": 1.71, "segregation_energy_eV": -0.66}}, {"form": "in place of Al, 1.3 Å from the plane", "such_places_per_nm2": 9.2, "r²SCAN": {"site_without_the_guest": {"neighbours": "7 Rh at a mean 2.59 Å and 6 Al at a mean 2.93 Å", "Voronoi_volume_A3": 13.7}, "guest_to_neighbours_A": {"Rh": [2.63, 2.66, 2.67, 2.67, 2.7, 2.7, 2.7], "Al": [2.75, 3.02, 3.02, 3.03, 3.03, 3.06]}, "guest_Voronoi_volume_A3": 15.0, "largest_move_of_the_host_A": 0.18, "guest_Bader_charge_e": 1.64, "segregation_energy_eV": -0.37}}, {"form": "in place of Al, 2.5 Å from the plane (the tightest site)", "such_places_per_nm2": 9.2, "r²SCAN": {"site_without_the_guest": {"neighbours": "8 Rh at a mean 2.59 Å and 6 Al at a mean 2.98 Å", "Voronoi_volume_A3": 13.3}, "guest_to_neighbours_A": {"Rh": [2.6, 2.61, 2.64, 2.64, 2.68, 2.69, 2.69, 2.7], "Al": [2.98, 2.98, 3.02, 3.02, 3.06, 3.07]}, "guest_Voronoi_volume_A3": 14.3, "largest_move_of_the_host_A": 0.1, "guest_Bader_charge_e": 1.69, "segregation_energy_eV": -0.34}}], "lowest_form": {"segregation_energy_eV": {"r²SCAN": -0.66, "PBEsol": -0.6, "RPBE": -0.56}, "agreement": "The methods agree on the sign. In r²SCAN, PBEsol and RPBE the boundary binds the guest. They span 0.10 eV, or 15% of the largest."}, "cohesion": {"method": "The cell is parted at the weakest cut that was found for the clean boundary (others may be as weak) by 13 Å of vacuum, with a dipole correction, and relaxed. The change in the work of separation is the guest's energy on the faces less that in its lowest form at the boundary (Rice and Wang's measure), so a positive one strengthens it and a negative one embrittles it. This is ideal brittle parting, with no plasticity, and it matters only as far as the guest gathers there. r²SCAN relaxed 3 of the potential's forms on the faces.", "lab_check": "Too few measurements could be compared to pass or fail our changes to cohesion in conducting compounds. r²SCAN had the right sign for 0 of 2 guests that mechanical tests find to strengthen NiAl's boundaries, or for 2 of 2 with the guest left where the cut finds it. No other compound was checked.", "with_the_guest_in_its_lowest_form_on_or_just_under_either_face": {"form": "in place of Al, 0.3 Å beyond the outermost plane of a face that ends in Al and Rh", "r²SCAN": {"site_without_the_guest": {"neighbours": "5 Rh at a mean 2.55 Å and 3 Al at a mean 2.92 Å"}, "guest_to_neighbours_A": {"Rh": [2.58, 2.65, 2.65, 2.71, 2.74], "Al": [3.01, 3.01, 3.18]}, "largest_move_of_the_host_A": 0.05, "guest_Bader_charge_e": 1.54, "change_in_work_function_eV": -0.4, "segregation_energy_eV": -0.82}, "change_in_work_of_separation_eV_per_guest": {"r²SCAN": -0.16, "PBEsol": -0.13, "RPBE": -0.05}, "at_this_coverage": {"r²SCAN": {"J_m2": -0.03, "percent_of_the_clean_work": -0.8}}, "agreement": "In r²SCAN and PBEsol it lowers the work of separation of the boundary. In RPBE the value is within 0.05 eV of zero. They span 0.11 eV, or 69% of the largest."}, "with_the_guest_left_where_that_cut_finds_it": "the same form"}, "structure": {"about": "The lowest form at the boundary, relaxed in r²SCAN, in Å, from the guest outwards. The boundary is normal to z.", "cell": [[8.425, 5.159, 0.0], [-8.425, 5.159, 0.0], [0.0, 0.0, 29.547]], "atoms": "Zr 0.00 0.00 0.00; Rh 0.00 -2.62 0.00; Rh 0.00 2.66 0.00; Rh -2.13 0.90 -1.40; Rh -2.13 0.90 1.40; Rh 2.13 0.90 -1.40; Rh 2.13 0.90 1.40; Rh 0.00 -0.85 -2.58; Rh 0.00 -0.85 2.58; Al 2.14 -1.73 1.36; Al 2.14 -1.73 -1.36; Al -2.14 -1.73 1.36; Al -2.14 -1.73 -1.36; Al 0.00 1.77 -2.52; Al 0.00 1.77 2.52; Al -4.21 0.01 0.00; Al 4.21 0.01 0.00; Al 0.00 -3.41 2.50; Al 0.00 -3.41 -2.50; Al -2.11 3.45 -1.35; Al 2.11 3.45 -1.35; Al -2.11 3.46 1.35; Al 2.11 3.46 1.35; Al 2.11 0.04 3.75; Al 2.11 0.04 -3.75; Al -2.11 0.04 -3.75; Al -2.11 0.04 3.75; Rh -4.20 2.58 0.00; Rh 4.20 2.58 0.00; Rh 4.22 -0.84 2.52; Rh 4.22 -0.84 -2.52; Rh -4.22 -0.84 -2.52; Rh -4.22 -0.84 2.52; Rh 0.00 4.33 -2.53; Rh 0.00 4.33 2.53; Rh 2.10 -2.53 3.79; Rh 2.10 -2.53 -3.79; Rh -2.10 -2.53 3.79; Rh -2.10 -2.53 -3.79; Rh 0.00 0.91 -4.98; Rh 0.00 0.91 4.98; Rh 2.11 2.63 -3.79; Rh 2.11 2.63 3.79; Rh -2.11 2.63 -3.79; Rh -2.11 2.63 3.79; Al 0.00 -5.15 0.00; Al -4.23 1.76 -2.50; Al 4.23 1.76 -2.50; Al 4.23 1.76 2.50; Al -4.23 1.76 2.50; Al 0.00 -1.67 4.99; Al 0.00 -1.67 -4.99; Al 0.00 3.49 -4.96; Al 0.00 3.49 4.96; Rh -6.32 0.88 -1.38; Rh -6.32 0.88 1.38; Rh 6.32 0.88 1.38; Rh 6.32 0.88 -1.38; Rh 0.00 -4.25 4.97; Rh 0.00 -4.25 -4.97; Rh 4.21 0.91 -4.97; Rh 4.21 0.91 4.97; Rh -4.22 0.91 -4.97; Rh -4.22 0.91 4.97; Rh 2.11 -0.80 6.19; Rh 2.11 -0.80 -6.19; Rh -2.11 -0.80 -6.19; Rh -2.11 -0.80 6.19; Al 4.21 -1.67 4.96; Al 4.21 -1.67 -4.96; Al -4.21 -1.67 4.96; Al -4.21 -1.67 -4.96; Al 2.10 1.77 -6.19; Al 2.10 1.77 6.19; Al -2.11 1.77 -6.19; Al -2.11 1.77 6.19; Al 6.32 0.04 3.74; Al 6.32 0.04 -3.74; Al -6.32 0.04 -3.74; Al -6.32 0.04 3.74; Al 2.10 -3.39 6.19; Al 2.10 -3.39 -6.19; Al -2.11 -3.39 6.19; Al -2.11 -3.39 -6.19; Al 0.00 0.06 -7.40; Al 0.00 0.06 7.40; Rh 0.00 -2.52 7.41; Rh 0.00 -2.52 -7.41; Rh 0.00 2.64 -7.40; Rh 0.00 2.64 7.40; Al 4.21 0.06 -7.40; Al 4.21 0.06 7.40; Al -4.22 0.06 -7.40; Al -4.22 0.06 7.40; Rh 4.21 -2.52 7.40; Rh 4.21 -2.52 -7.40; Rh 6.32 -0.80 6.19; Rh 6.32 -0.80 -6.19; Rh -4.22 -2.52 7.40; Rh -4.22 -2.52 -7.40; Rh -6.32 -0.80 6.19; Rh -6.32 -0.80 -6.19; Rh 2.10 0.92 -8.61; Rh 2.10 0.92 8.61; Rh -2.11 0.92 -8.61; Rh -2.11 0.92 8.61; Al 0.00 -5.10 7.40; Al 0.00 -5.10 -7.40; Al 2.10 -1.65 8.61; Al 2.10 -1.65 -8.61; Al -2.11 -1.65 8.61; Al -2.11 -1.65 -8.61; Al 2.10 3.51 -8.61; Al 2.10 3.51 8.61; Al -2.11 3.51 -8.61; Al -2.11 3.51 8.61; Rh 0.00 -0.79 -9.83; Rh 0.00 -0.79 9.83; Al -0.01 1.79 -9.84; Al 0.00 1.79 9.84; Al 0.00 -3.37 9.84; Al 0.00 -3.37 -9.84; Rh 6.31 0.92 -8.61; Rh 6.31 0.92 8.61; Rh 4.21 -0.79 9.83; Rh 4.21 -0.79 -9.83; Rh -6.32 0.92 -8.61; Rh -6.32 0.92 8.61; Rh -4.22 -0.79 9.83; Rh -4.22 -0.79 -9.83; Rh 0.00 4.37 -9.83; Rh 0.00 4.37 9.83; Al 4.21 1.79 9.84; Al 4.21 1.79 -9.84; Al -4.22 1.79 9.84; Al -4.22 1.79 -9.84; Al 2.10 0.08 -11.05; Al 2.10 0.08 11.05; Al -2.11 0.08 -11.05; Al -2.11 0.08 11.05; Rh 2.10 -2.51 11.00; Rh 2.10 -2.51 -11.00; Rh -2.11 -2.51 11.00; Rh -2.11 -2.51 -11.00; Rh 2.10 2.65 11.00; Rh 2.10 2.65 -11.00; Rh -2.11 2.65 -11.00; Rh -2.11 2.65 11.00; Rh -0.01 0.96 12.27; Rh -0.01 0.95 -12.27; Al -0.01 -1.64 12.30; Al -0.01 -1.64 -12.30; Al 6.31 0.08 11.05; Al 6.31 0.08 -11.05; Al -6.32 0.08 11.05; Al -6.32 0.08 -11.05; Al -0.01 3.52 -12.30; Al -0.01 3.52 12.30; Rh -0.01 -4.20 12.27; Rh -0.01 -4.20 -12.27; Rh 4.21 0.96 12.27; Rh 4.21 0.95 -12.27; Rh -4.22 0.95 12.27; Rh -4.22 0.95 -12.27; Al 4.21 -1.64 12.30; Al 4.21 -1.64 -12.30; Al -4.22 -1.64 12.30; Al -4.22 -1.64 -12.30; Rh 2.10 -0.77 -13.40; Rh 2.10 -0.77 13.40; Rh -2.11 -0.77 -13.40; Rh -2.11 -0.77 13.40; Al 2.10 1.83 13.43; Al 2.10 1.83 -13.43; Al -2.11 1.83 13.43; Al -2.11 1.83 -13.43; Al 2.10 -3.33 13.43; Al 2.10 -3.33 -13.43; Al -2.11 -3.33 13.43; Al -2.11 -3.33 -13.43; Al -0.01 0.11 14.77; Rh 6.31 -0.77 -13.40; Rh 6.31 -0.77 13.40; Rh -6.33 -0.77 -13.40; Rh -6.33 -0.77 13.40; Rh -0.01 -2.47 14.77; Rh -0.01 2.69 14.77; Al 4.21 0.11 14.77; Al -4.22 0.11 14.77; Rh 4.21 -2.47 14.77; Rh -4.22 -2.47 14.77; Al -0.01 -5.05 14.77"}, "run_times": ["relaxations with the learned potential PET-MAD, which propose the guest's sites, 3 runs (128 to 192 atoms): 58 to 210 s each on 16 vCPUs (AMD EPYC).", "r²SCAN relaxation, 7 runs (128 to 192 atoms): 104 to 792 s each on 8 vCPUs (AMD EPYC, AMD EPYC 9755, Intel Xeon).", "r²SCAN single point, with a search for lower electronic states, in the DFT code (128 atoms): 32 s on one H100.", "r²SCAN single point, with a search for lower electronic states, in the DFT code, 6 runs (128 to 192 atoms): 238 to 1,451 s each on 16 vCPUs (AMD EPYC, Intel Xeon).", "PBEsol stresses of the perfect crystal, for its lattice, in the DFT code (2 atoms): 10 s on 16 vCPUs (AMD EPYC).", "PBEsol single point, with a search for lower electronic states, in the DFT code, 3 runs (128 to 192 atoms): 66 to 488 s each on 16 vCPUs (AMD EPYC, AMD EPYC 9755).", "PBEsol single point, with a search for lower electronic states, in the DFT code, 3 runs (128 to 192 atoms): 21 to 28 s each on one H100.", "RPBE stresses of the perfect crystal, for its lattice, in the DFT code (2 atoms): 8 s on 16 vCPUs (AMD EPYC).", "RPBE single point, with a search for lower electronic states, in the DFT code, 3 runs (128 to 192 atoms): 139 to 1,554 s each on 16 vCPUs (Intel Xeon, Intel Xeon 6975P-C).", "RPBE single point, with a search for lower electronic states, in the DFT code, 2 runs (128 to 192 atoms): 17 to 28 s each on one H200.", "r²SCAN single point, with a search for lower electronic states, in the DFT code, 2 runs (192 atoms): 46 to 66 s each on one H200.", "r²SCAN relaxation (192 atoms): 16 s on one H100.", "r²SCAN relaxation, 4 runs (192 atoms): 347 to 895 s each on 16 vCPUs (AMD EPYC, Intel Xeon).", "RPBE single point, with a search for lower electronic states, in the DFT code (192 atoms): 38 s on one H100."]}